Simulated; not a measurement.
{"formula": "Fe2VSe3", "space_group": "P2_1/m", "property": "altermagnetism and spin splitting", "method": {"name": "r²SCAN+rVV10", "program": "dft", "known_error": "Its classing of a given order agreed with a second analysis for all 137 antiferromagnets in our tests, so it is as sure as the calculated order and structure."}, "notes": ["In the calculated order, spins are parallel out to 2.39 Å, and opposed in all of the Fe1–V pairs at 2.70 Å and in all of the Fe2–V pairs at 2.71 Å. An element's sites are numbered as they come in the structure. The real crystal's pattern can be another.", "The remaining notes are on the crystal's structure and ground state.", "r²SCAN's large moments can open a gap in a chalcogenide or pnictide of Fe, Co or Ni that is really a metal, as FeSe is, though a real gap may also be over twice as wide.", "r²SCAN+rVV10 can choose the wrong magnetic order, or give one to a crystal that really has none.", "r²SCAN puts the magnetic metals Cr, Fe and Co too low in energy beside many of their compounds, so this crystal's energy above the hull may be too high."], "caution": "The crystal's structure or ground state is in some doubt; see the notes after the results.", "values": {"is_altermagnet": false, "largest_spin_moment_within_a_sphere_μB": 3.05}, "structure": {"cell": {"a": 7.163, "b": 3.6, "c": 9.548, "beta": 100.42}, "sites": [["Fe", "2e", 0.0542, 0.25, 0.435], ["Fe", "2e", 0.616, 0.25, 0.0899], ["V", "2e", 0.2272, 0.25, 0.7106], ["Se", "2e", 0.5701, 0.25, 0.8323], ["Se", "2e", 0.7122, 0.25, 0.4768], ["Se", "2e", 0.9476, 0.25, 0.1756]], "relaxed_in": "r²SCAN+rVV10", "starting_structure": "a calculated one from the Alexandria database"}, "ground_state": {"method": "r²SCAN+rVV10", "program": "dft", "energy_above_hull_meV_per_atom": 41, "magnetic_order": "antiferromagnetic"}, "notes_on_the_results": {"notes": ["It isn't an altermagnet, since a translation takes one spin's atoms to the other's, which makes the two spins' bands the same at every k-point. None of the orders that were searched is one.", "The remaining notes are on the crystal's structure and ground state.", "Against the structure on which the magnetic orders were first compared, the lowest one's relaxation strains the crystal by up to 2.4% and shifts atoms by up to 0.13 Å."]}}